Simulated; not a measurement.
{"formula": "La2CuPtO6", "space_group": "P2_1/m", "property": "relaxed structure and formation energy", "method": {"name": "r²SCAN", "program": "dft", "known_error": "On oxides and halides in our tests, it missed measured formation enthalpies by 0.07 eV per atom and volumes by 1% on average. Its competing phases and elements may have used any of our builds. Put on one zero, their energies agreed within 0.13 meV per atom in nine of ten, but about one magnetic run in fifty ended in another state."}, "notes": ["A learned potential took the relaxation's first steps, and DFT finished it. No distortion of lower symmetry was looked for, except any that an order of spins or orbitals brings, so the crystal may be unstable against one.", "The values with spin–orbit coupling rest on a further run, with no atom moved and the spins started along c. All the others leave it out.", "The hull is built from a list of measured and predicted phases of these elements, in the same method. Most of those were relaxed by a learned potential and then loosely by DFT, which in a few left the potential's cell as it was.", "In our tests the cohesive energies of 22 transition metals missed by 0.4 eV per atom on average, and a compound carries its elements' errors in proportion.", "A label such as La1 counts that element's sites, in the structure's order.", "The formation energy is relative to double hcp La, fcc Cu, fcc Pt and O₂ molecules.", "Our list of phases has no other structure of this formula, so none was compared.", "r²SCAN binds monovalent Cu in oxides too weakly against divalent Cu and the metal, by about 0.1 eV for each Cu atom in our test against measurement. So it makes Cu₂O unstable against CuO and Cu, though the real one is stable.", "Its gap is called direct or indirect in the zone of the magnetic cell, which is twice as large as the crystal's primitive cell and folds its bands.", "r²SCAN can choose the wrong magnetic order, or give one to a crystal that really has none."], "caution": "Some of these results are doubtful; see the notes after them.", "values": {"formation_energy_eV_per_atom": -2.268, "energy_above_hull_meV_per_atom": 0, "cohesive_energy_eV_per_atom": 5.72, "band_gap_eV": 0.94, "gap_is_direct": false, "least_direct_gap_eV": 1.05, "density_g_per_cm3": 8.36, "volume_Å3_per_atom": 12.57, "magnetic_order": "antiferromagnetic", "kind_of_order_is_decided_in_this_method": true, "net_moment_μB_per_formula_unit": 0.0, "formation_energy_with_spin_orbit_eV_per_atom": -2.277, "band_gap_with_spin_orbit_eV": 0.95, "dimensions_of_bonding": 3, "is_polar": false, "nearest_neighbours_Å": {"Cu–O": 1.93, "Pt–O": 2.03, "La–O": 2.37}, "neighbours": {"La1": "10 O at 2.48 to 3.20 Å [2 more O at 3.40 Å]", "La2": "9 O at 2.41 to 2.93 Å", "La3": "8 O at 2.43 to 2.69 Å [2 more O at 3.35 Å]", "La4": "7 O at 2.37 to 2.85 Å [2 more O at 3.17 Å]", "Cu1 and Cu2": "6 O (4 at 1.93 to 1.96 and 2 at 2.36 to 2.38 Å) [CuO₆ octahedron, uneven bonds, angles 86 to 94°]", "Pt1 and Pt2": "6 O at 2.03 to 2.04 Å [PtO₆ octahedron, angles 81 to 99°]", "O1, O2 and O6": "2 Pt at 2.03 to 2.04 Å (139 to 140° apart) and 2 La at 2.44 to 2.73 Å", "O3": "2 Cu at 1.93 Å (163° apart) and 4 La (2 at 2.37 to 2.43 and 2 at 2.93 to 3.20 Å)", "O4": "2 Cu at 1.94 Å (160° apart) and 4 La at 2.45 to 2.99 Å", "O5 and O8": "1 Pt at 2.03 to 2.04 Å, 1 Cu at 2.36 to 2.38 Å and 3 La at 2.41 to 2.70 Å", "O7": "2 Cu at 1.95 and 1.96 Å (156° apart) and 3 La (1 at 2.48, 1 at 2.58 and 1 at 2.69 Å)"}, "shortest_distances_of_other_pairs_Å": {"La–Cu": 3.13, "La–Pt": 3.35, "La–La": 3.75, "Cu–Cu": 3.82, "Pt–Pt": 3.82}, "lowest_mixture_of_other_formulas": [{"formula": "LaCu2O4", "space_group": "C2/c", "share_of_atoms": 0.35, "formation_energy_eV_per_atom": -1.852, "structure_is_from": "the Materials Project"}, {"formula": "La5Pt2O12", "space_group": "C2/m", "share_of_atoms": 0.317, "formation_energy_eV_per_atom": -2.721, "structure_is_from": "Alexandria"}, {"formula": "La2Pt2O5", "space_group": "P4_2/m", "share_of_atoms": 0.171, "formation_energy_eV_per_atom": -2.38, "structure_is_by_analogy": true}, {"formula": "La3Pt3O11", "space_group": "Pn-3", "share_of_atoms": 0.162, "formation_energy_eV_per_atom": -2.091, "structure_is_from": "the Materials Project"}], "energy_above_that_mixture_meV_per_atom": -11}, "structure": {"cell": {"a": 7.653, "b": 7.641, "c": 8.598, "beta": 90.91}, "sites": [["La", "2e", 0.2149, 0.25, 0.2472], ["La", "2e", 0.2297, 0.25, 0.8007], ["La", "2e", 0.7225, 0.25, 0.7863], ["La", "2e", 0.7247, 0.25, 0.2313], ["Cu", "2a", 0, 0, 0], ["Cu", "2b", 0.5, 0, 0], ["Pt", "2c", 0, 0, 0.5], ["Pt", "2d", 0.5, 0, 0.5], ["O", "2e", 0.0805, 0.25, 0.5389], ["O", "2e", 0.4798, 0.25, 0.4194], ["O", "2e", 0.5344, 0.25, 0.0114], ["O", "2e", 0.9621, 0.25, 0.9786], ["O", "4f", 0.0436, 0.5406, 0.7307], ["O", "4f", 0.2484, 0.5387, 0.4251], ["O", "4f", 0.2501, 0.0369, 0.033], ["O", "4f", 0.4524, 0.0438, 0.729]], "relaxed_in": "r²SCAN", "before_relaxation": {"source": "a guess, made by putting other elements into another crystal's structure, and relaxing or resizing it with learned potentials", "space_group": "P2_1/m", "cell": {"a": 7.634, "b": 7.616, "c": 8.61, "beta": 90.99}, "sites": [["La", "2e", 0.2149, 0.25, 0.2456], ["La", "2e", 0.2295, 0.25, 0.8001], ["La", "2e", 0.7207, 0.25, 0.7874], ["La", "2e", 0.7247, 0.25, 0.2272], ["Cu", "2a", 0, 0, 0], ["Cu", "2b", 0.5, 0, 0], ["Pt", "2c", 0, 0, 0.5], ["Pt", "2d", 0.5, 0, 0.5], ["O", "2e", 0.0845, 0.25, 0.5369], ["O", "2e", 0.4829, 0.25, 0.4174], ["O", "2e", 0.5258, 0.25, 0.0108], ["O", "2e", 0.9672, 0.25, 0.9813], ["O", "4f", 0.0448, 0.5384, 0.7309], ["O", "4f", 0.2482, 0.536, 0.4219], ["O", "4f", 0.2496, 0.0297, 0.0309], ["O", "4f", 0.453, 0.0437, 0.7294]]}}, "notes_on_the_results": {"notes": ["Through its 7 to 10 O, each La shares faces with 1 to 2 La, 0 to 4 Cu and 0 to 2 Pt, edges with 2 to 4 La, 0 to 4 Cu and 2 Pt, and corners with 4 to 8 La and 0 to 2 Pt. Through its 6 O, each Cu shares faces with 4 La, edges with 4 La, and corners with 4 Cu (Cu–O–Cu 156 to 163°) and 2 Pt. Through its 6 O, Pt1 shares faces with 2 La, edges with 2 La, and corners with 4 La, 2 Cu and 4 Pt (Pt–O–Pt 139 to 140°). Through its 6 O, Pt2 shares edges with 6 La, and corners with 2 La, 2 Cu and 4 Pt (Pt–O–Pt 139°).", "The relaxed crystal is itself among the listed phases, one built by analogy with a form of La₂CuSnO₆.", "Without a U, the gap in r²SCAN of a compound with moments on an open d shell can be several times too narrow."]}, "run_times": {"relaxation_and_ground_state": ["The learned potential PET-MAD, first guess at the structure, which DFT may not use (40 atoms): 18 s on 4 vCPUs (AMD EPYC).", "r²SCAN single point, 22 runs: from 10 s (40 atoms, 36 k-points, light settings) to 2.0 min (40 atoms, 200 k-points, spin-polarised) on 16 vCPUs (AMD EPYC), summing to 12 min.", "r²SCAN relaxation, 3 runs (spin-polarised): from 75 s to 83 s (both of those: 40 atoms, 90 k-points, 6 steps) on 16 vCPUs (AMD EPYC), summing to 3.9 min.", "r²SCAN single point with band energies, 4 runs (80 atoms, spin-polarised): from 82 s (18 k-points, bands at 14 k-points) to 4.5 min (50 k-points, bands at 76 k-points) on 16 vCPUs (AMD EPYC), summing to 11 min.", "r²SCAN+SOC single point with band energies (80 atoms, 18 k-points, bands at 14 k-points): 5.7 min on 16 vCPUs (AMD EPYC).", "Together these used 8.7 vCPU-hours."]}}